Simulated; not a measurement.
{"formula": "Ba3Pd7Pt2", "space_group": "R-3m", "property": "plasma frequency and Fermi velocity", "method": {"name": "r²SCAN", "program": "The DFT code and BoltzTraP2 26.3.1", "known_error": "In our tests on 28 metals, its plasma frequencies missed the measured ones by 13% in the median and were mostly too high, most of all in the magnets Fe and FeSn, at 1.7 and 2.6 times the measured."}, "notes": ["BoltzTraP2 interpolated the bands from 16243 irreducible k-points. The sums over the Fermi surface are at 300 K, without spin–orbit coupling. The plasma frequency is Drude's, unscreened. All electrons are taken to have one mean free path λ, which isn't calculated. Correlations that make electrons heavier are left out."], "structure": {"cell": {"a": 5.649, "c": 26.706}, "sites": [["Ba", "3a", 0, 0, 0], ["Ba", "6c", 0, 0, 0.1388], ["Pd", "3b", 0, 0, 0.5], ["Pd", "18h", 0.1661, 0.8339, 0.2529], ["Pt", "6c", 0, 0, 0.3326]], "relaxed_in": "r²SCAN", "starting_structure": "a calculated one from the Alexandria database"}, "values": {"plasma_frequency_eV": 1.77, "rms_fermi_velocity_1e5_m_per_s": 1.87, "resistivity_times_mean_free_path_1e-16_ohm_m2": 39.2, "lowest_plasma_frequency_eV": 1.64, "highest_plasma_frequency_eV": 2.0, "resistivity_times_mean_free_path_along_best_axis_1e-16_ohm_m2": 24.5, "resistivity_times_mean_free_path_along_worst_axis_1e-16_ohm_m2": 56.0}, "ground_state": {"method": "r²SCAN", "program": "dft", "energy_above_hull_meV_per_atom": 57, "magnetic_order": "none"}, "notes_on_the_results": {"notes": ["The plasma frequency is 1.64 eV in the ab plane and 2.00 along c, with a root mean square of 1.77. On their own k-mesh, these sums have 0.70 states per eV and atom at the Fermi level.", "The resistivity times λ is 56.0 × 10⁻¹⁶ Ω m² in the ab plane and 24.5 along c, with a harmonic mean of 39.2."]}, "run_times": {"this_property": ["r²SCAN single point with band energies (12 atoms, 196 k-points, bands at 40 k-points): 39 s on 4 vCPUs (Intel Xeon).", "r²SCAN single point with band energies, 39 runs (12 atoms, 196 k-points): from 15 s (bands at 264 k-points) to 70 s (bands at 812 k-points) on 16 vCPUs, summing to 20 min.", "BoltzTraP2, band interpolation and Boltzmann transport, 5 runs (12 atoms): from 4 s (8 bands, 40 irreducible k-points) to 30 s (9 bands, 1,794 irreducible k-points) on 4 vCPUs (AMD EPYC), summing to 51 s.", "BoltzTraP2, band interpolation and Boltzmann transport, 2 runs (12 atoms, 9 bands): 2.0 min (5,538 irreducible k-points) and 22 min (16,243 irreducible k-points) on 32 vCPUs (AMD EPYC).", "Together these used 18 vCPU-hours."]}}